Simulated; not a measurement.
{"formula": "TiMnCo2", "space_group": "Fm-3m", "property": "Bader charges", "method": {"name": "r²SCAN, with Bader's analysis of the density", "program": "our DFT code", "known_error": "In our tests on over 100 crystals, our DFT code's and VASP's mean charges of an element differed by 0.01 e in the median, and by about 0.3 e at most, in perchlorates, where our DFT code's match a calculation with all the electrons."}, "notes": ["A Bader charge is not an oxidation state: in a salt it's usually smaller, and in an alloy it also counts how the atoms share the space.", "Our own script averages the atoms' charges, and gives any maximum of the density on a bond between two like atoms of a non-metal or metalloid to those atoms.", "Electrons between the atoms, as in an electride, count as an atom's unless the density has a maximum there.", "The remaining notes are on the crystal's structure and ground state.", "r²SCAN can give a metal moments that are too large, or that the real one lacks, and can choose the wrong order."], "structure": {"cell": {"a": 5.848}, "sites": [["Ti", "4a", 0, 0, 0], ["Mn", "4b", 0.5, 0.5, 0.5], ["Co", "8c", 0.25, 0.25, 0.25]], "relaxed_in": "r²SCAN", "starting_structure": "a calculated one from the Open Quantum Materials Database"}, "values": {"mean_charges_e": {"Ti": 1.39, "Mn": 0.28, "Co": -0.83}, "mean_basin_volumes_Å3": {"Ti": 9.4, "Mn": 11.8, "Co": 14.4}}, "ground_state": {"method": "r²SCAN", "program": "our DFT code", "energy_above_hull_meV_per_atom": 0, "magnetic_order": "ferrimagnetic"}, "run_times": {"this_property": ["Our DFT code, r²SCAN single point with Bader charges (4 atoms, 16×16×16 k-mesh, spin-polarised): 49 s on 4 vCPUs (AMD EPYC)."]}}